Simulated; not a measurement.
{"formula": "Ba2AlF7", "space_group": "C2/c", "property": "spin–orbit splittings at the band edges", "method": {"name": "r²SCAN with spin–orbit coupling", "program": "dft", "known_error": "In our tests on 11 semiconductors with no atom heavier than tellurium, r²SCAN's split-off energies were typically 5% under the measured ones (in Carrier and Wei, arXiv:cond-mat/0403409), while its gaps are usually too narrow, and its spin splittings have had only one test against measurement (Sakano et al., arXiv:1205.3005)."}, "notes": ["The bands, and so the gap, were made self-consistent with spin–orbit coupling, with no atom moved.", "The crystal has an inversion, which with time reversal keeps every level twofold, so no band's spins are split.", "The remaining notes are on the crystal's structure and ground state.", "The gap of a halide in r²SCAN is typically 25 to 35% too narrow, by our tests."], "values": {"r²SCAN_gap_without_the_coupling_eV": 7.52, "r²SCAN_gap_with_the_coupling_eV": 7.51, "valence_top_at": "Γ", "conduction_bottom_at": "Γ", "valence_spin_splitting_meV": 0, "valence_spin_splitting_coefficient_α_eV_Å": 0, "conduction_spin_splitting_meV": 0, "conduction_spin_splitting_coefficient_α_eV_Å": 0}, "structure": {"cell": {"a": 12.154, "b": 8.243, "c": 8.704, "beta": 132.98}, "sites": [["Ba", "8f", 0.1564, 0.1582, 0.218], ["Al", "4e", 0, 0.5865, 0.25], ["F", "4e", 0, 0.375, 0.25], ["F", "8f", 0.0951, 0.2929, 0.7113], ["F", "8f", 0.138, 0.0854, 0.4995], ["F", "8f", 0.1529, 0.4209, 0.028]], "relaxed_in": "r²SCAN", "starting_structure": "a calculated one from the Alexandria database"}, "ground_state": {"method": "r²SCAN", "program": "dft", "energy_above_hull_meV_per_atom": 78, "magnetic_order": "none"}, "notes_on_the_results": {"notes": ["Without the coupling, neither edge is a threefold level that lies clear of the other bands, so no split-off energy is given."]}, "run_times": {"this_property": ["r²SCAN+SOC single point with band energies (20 atoms, 3×3×3 k-mesh, with a search for the band edges over many further k-points): 19 s on 16 vCPUs (AMD EPYC)."]}}